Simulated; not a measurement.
{"formula": "Ir3Te4Se2", "space_group": "C2/m", "property": "Mössbauer parameters", "of": {"nucleus": "193Ir"}, "method": {"name": "r²SCAN", "program": "dft", "known_error": "These runs use's own PAW data, which differ from the ground state's."}, "notes": ["Spin–orbit coupling is left out, which can move the gradients at and beside Ir and Te. In our tests it moved some heavy elements' by next to nothing, and Bi's in Bi₂Se₃ by over half.", "Where the asymmetry is near 1, the signs and Vzz's axis say little."], "caution": "The crystal's structure or ground state is in some doubt; see the notes after the results.", "values": {"sites": {"Ir1": {"isomer_shift_mm_per_s": -0.82, "quadrupole_splitting_mm_per_s": 0.81, "Vzz_1e21_V_per_m2": 4.97, "asymmetry": 0.59, "Vzz_axis": "at 53° to its shortest bond (to Se)"}, "Ir2": {"isomer_shift_mm_per_s": -0.57, "quadrupole_splitting_mm_per_s": -2.05, "Vzz_1e21_V_per_m2": -12.0, "asymmetry": 0.82, "Vzz_axis": "along b"}}, "mean_isomer_shift_mm_per_s": -0.66}, "structure": {"cell": {"a": 19.54, "b": 3.937, "c": 5.328, "beta": 92.77}, "sites": [["Ir", "2a", 0, 0, 0], ["Ir", "4i", 0.3446, 0, 0.5073], ["Te", "4i", 0.1174, 0, 0.7763], ["Te", "4i", 0.217, 0, 0.2539], ["Se", "4i", 0.4583, 0, 0.7344]], "relaxed_in": "r²SCAN", "starting_structure": "a calculated one from the Open Quantum Materials Database"}, "ground_state": {"method": "r²SCAN", "program": "dft", "energy_above_hull_meV_per_atom": 69, "magnetic_order": "none"}, "notes_on_the_results": {"notes": ["The parameters are for atoms at rest. Velocities are for the γ ray of 73 keV. The splitting has the sign of eQVzz, for the ground level's tabulated quadrupole moment Q of +751 mb (Stone, IAEA, INDC(NDS)-0833, 2021). A site's number counts its element's sites in the structure's order.", "By Löwdin's projections in the DFT code, Ir1's d orbitals hold 7.99 electrons, and dxy + dx²−y² − (dxz + dyz)/2 − dz² is −0.06, with z along the axis of Vzz; Ir2's d orbitals hold 8.10 electrons, and dxy + dx²−y² − (dxz + dyz)/2 − dz² is −0.03, with z along the axis of Vzz. These counts move charge from anions to cations, so they compare only between sites with like neighbours, and to about 0.03 electron. A positive imbalance makes Vzz more positive, but uneven p orbitals, which aren't counted, often outweigh it.", "The isomer shift is against Ir metal, from the density at the nucleus by a straight line that is fitted to the measured shifts of 7 sites. So few sites make the known error itself unsure, and five of them are complex ions, which we calculated in salts of our own choice.", "The remaining notes are on the crystal's structure and ground state.", "The crystal lies 69 meV per atom above another structure of this formula, one from OQMD in space group C2/m too but with its atoms arranged differently."]}, "run_times": {"this_property": ["r²SCAN single point with electric field gradients (9 atoms, 1,980 k-points): 1.9 min on 16 vCPUs (Intel Xeon).", "r²SCAN single point with electric field gradients on a coarser k-mesh as a check (9 atoms, 960 k-points): 2.0 min on 4 vCPUs (Intel Xeon).", "r²SCAN single point (9 atoms, 450 k-points): 30 s on 16 vCPUs (Intel Xeon).", "Together these used 46 vCPU-minutes."]}}